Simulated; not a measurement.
{"formula": "C7H14INaO6", "space_group": "C222_1", "property": "orbital make-up of the electronic states", "method": {"name": "r²SCAN+rVV10, with Löwdin's projections of the states", "program": "our DFT code", "known_error": "In our tests on 61 crystals, our DFT code and VASP agreed within 0.05 eV on a centre and 1 point on a share nine times in ten, but another choice of orbitals often changes a share by 10 to 60% of itself, and typically moves a centre by 0.1 eV, or by 0.3 for an early metal's d and 0.7 for a metal's p."}, "notes": ["Our DFT code projects the states on free atoms' orbitals, made orthogonal by Löwdin's method, and our own script averages over energy, so counts and shares are approximate.", "A shell's centre is the mean energy of the middle 80% of its filled states, over all its element's atoms, and its marks are the means around their 10% and 90% points. Its count includes its share of the bonds, so a formally empty shell has one too.", "Energies are from the valence-band top, and states are counted down to −12 eV. A shell may have gaps between its marks, so its centre is a mean and needn't be a level. Weight in a distant band can pull a mark far out, and the centre too.", "The shares of the highest filled and the lowest empty state are means over any states that are degenerate with them. Those within 0.3 eV can differ, since a flatter band nearby can outweigh that state.", "These states are calculated without spin–orbit coupling, which would split I 5p.", "The remaining notes are on the crystal's structure and ground state.", "The gap in r²SCAN+rVV10 is typically 20 to 30% too narrow, by our tests.", "With spin–orbit coupling a gap in r²SCAN+rVV10 is usually too narrow, so it needn't be nearer the real one than the gap without."], "caution": "Some of these results are doubtful; see the notes after them.", "values": {"filled_shells": {"H 1s": {"electrons_per_atom": 0.6, "centre_eV": -5.47, "lower_mark_eV": -10.4, "upper_mark_eV": -1.6}, "C 2p": {"electrons_per_atom": 2.6, "centre_eV": -5.5, "lower_mark_eV": -9.0, "upper_mark_eV": -1.8}, "O 2p": {"electrons_per_atom": 4.7, "centre_eV": -3.86, "lower_mark_eV": -8.4, "upper_mark_eV": -0.8}, "I 5p": {"electrons_per_atom": 5.6, "centre_eV": -0.37, "lower_mark_eV": -1.2, "upper_mark_eV": -0.1}}, "shares_within_0.3_eV_of_the_valence_band_top_percent": {"I 5p": 73, "O 2p": 16, "C 2p": 8, "H 1s": 2, "the rest": 1}, "shares_within_0.3_eV_of_the_conduction_band_bottom_percent": {"H 1s": 39, "C 2p": 12, "O 2p": 2, "the rest": 47}, "shares_of_the_highest_filled_state_percent": {"I 5p": 71, "O 2p": 18, "C 2p": 7, "H 1s": 2, "the rest": 1}, "shares_of_the_lowest_empty_state_percent": {"H 1s": 36, "C 2p": 11, "O 2p": 1, "the rest": 52}}, "structure": {"cell": {"a": 6.847, "b": 11.26, "c": 15.3}, "sites": [["Na", "4b", 0, 0.2142, 0.25], ["H", "8c", -0.0127, 0.0351, 0.1209], ["H", "8c", 0.0298, 0.1918, 0.6298], ["H", "8c", 0.0421, 0.3878, 0.1011], ["H", "8c", 0.0582, 0.3921, 0.6968], ["H", "8c", 0.2214, 0.0528, 0.7408], ["H", "8c", 0.2308, 0.2566, 0.4436], ["H", "8c", 0.2405, 0.0862, 0.9465], ["C", "4b", 0, 0.6626, 0.25], ["C", "8c", 0.0885, 0.0594, 0.7806], ["C", "8c", 0.1078, 0.1719, 0.8365], ["C", "8c", 0.2316, 0.3376, 0.4039], ["O", "8c", 0.0507, 0.3512, 0.3589], ["O", "8c", 0.0848, 0.0453, 0.167], ["O", "8c", 0.1584, 0.2674, 0.7782], ["I", "4a", 0.7477, 0, 0]], "relaxed_in": "r²SCAN+rVV10", "starting_structure": "a measured one from the Crystallography Open Database"}, "ground_state": {"method": "r²SCAN+rVV10", "program": "our DFT code", "energy_above_hull_meV_per_atom": 199, "magnetic_order": "none"}, "notes_on_the_results": {"notes": ["What a shell has below the lowest energy that is counted, as in the 2s bands of N, O and F, is left out, so its count can be short. That limit may run through a band here, so the marks and centres of H 1s may depend on it.", "The rest of the states lies in shells that aren't named, such as most elements' outer s, or in no orbital, as between the atoms. At the conduction-band bottom it is so large that the named shells are a poor description. Most metals' empty p shells aren't projected on, so their neighbours' counts and shares take in part of that weight."]}, "run_times": {"this_property": ["Our DFT code, r²SCAN+rVV10 single point with density of states (58 atoms, 75 k-points, 400-point k-mesh for the density of states): 2.8 min on 16 vCPUs (AMD EPYC)."]}}